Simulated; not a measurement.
{"formula": "HfVGa", "space_group": "P4/nmm", "property": "relaxed structure and formation energy", "method": {"name": "r²SCAN", "program": "dft", "known_error": "On magnetic metals in our tests, it missed measured formation enthalpies by 0.08 eV per atom and volumes by 2% on average. Its competing phases and elements may have used any of our builds. Put on one zero, their energies agreed within 0.13 meV per atom in nine of ten, but about one magnetic run in fifty ended in another state."}, "notes": ["A learned potential took the relaxation's first steps, and DFT finished it. No distortion of lower symmetry was looked for, except any that an order of spins or orbitals brings, so the crystal may be unstable against one.", "The values with spin–orbit coupling rest on a further run, with no atom moved and the spins started along c. All the others leave it out.", "The hull is built from a list of measured and predicted phases of these elements, in the same method. Most of those were relaxed by a learned potential and then loosely by DFT, which in a few left the potential's cell as it was.", "In our tests the cohesive energies of 22 transition metals missed by 0.4 eV per atom on average, and a compound carries its elements' errors in proportion.", "The states at the Fermi level are averaged over about 0.1 eV.", "The formation energy is relative to hcp Hf, bcc V and α-Ga.", "r²SCAN can give a metal moments that are too large, or that the real one lacks, and can choose the wrong order."], "structure": {"origin_choice": 2, "cell": {"a": 3.719, "c": 7.316}, "sites": [["Hf", "2c", 0.25, 0.25, 0.3581], ["V", "2a", 0.75, 0.25, 0], ["Ga", "2c", 0.25, 0.25, 0.7453]], "relaxed_in": "r²SCAN", "before_relaxation": {"source": "a guess, made by putting other elements into another crystal's structure, and relaxing or resizing it with learned potentials", "space_group": "P4/nmm", "origin_choice": 2, "cell": {"a": 3.708, "c": 7.279}, "sites": [["Hf", "2c", 0.25, 0.25, 0.3557], ["V", "2a", 0.75, 0.25, 0], ["Ga", "2c", 0.25, 0.25, 0.7464]]}}, "values": {"formation_energy_eV_per_atom": -0.425, "energy_above_hull_meV_per_atom": 15, "cohesive_energy_eV_per_atom": 5.05, "band_gap_eV": 0.0, "states_at_fermi_level_per_eV_per_atom": 0.77, "unenhanced_sommerfeld_coefficient_mJ_per_K2_per_mol_of_atoms": 1.8, "density_g_per_cm3": 9.82, "volume_Å3_per_atom": 16.87, "magnetic_order": "antiferromagnetic", "kind_of_order_is_decided_in_this_method": true, "net_moment_μB_per_formula_unit": 0.0, "formation_energy_with_spin_orbit_eV_per_atom": -0.426, "band_gap_with_spin_orbit_eV": 0.0, "states_at_fermi_level_with_spin_orbit_per_eV_per_atom": 0.77, "dimensions_of_bonding": 3, "is_polar": false, "nearest_neighbours_Å": {"V–Ga": 2.63, "V–V": 2.63, "Hf–Ga": 2.74}, "neighbours": {"Hf": "5 Ga (4 at 2.74 and 1 at 2.83 Å), 4 V at 3.21 Å and 8 Hf (4 at 3.35 and 4 at 3.72 Å)", "V": "4 V at 2.63 Å, 4 Ga at 2.63 Å and 4 Hf at 3.21 Å [distorted cuboctahedron]", "Ga": "4 V at 2.63 Å and 5 Hf (4 at 2.74 and 1 at 2.83 Å)"}, "shortest_distances_of_other_pairs_Å": {"Ga–Ga": 3.72}, "lowest_mixture_of_other_formulas": [{"formula": "Hf3V2Ga3", "space_group": "P6_3/mcm", "share_of_atoms": 0.889, "formation_energy_eV_per_atom": -0.495, "structure_is_by_analogy": true}, {"formula": "V", "share_of_atoms": 0.111}], "energy_above_that_mixture_meV_per_atom": 15}, "notes_on_the_results": {"notes": ["Learned potentials relaxed some other structures of this formula and put them higher, and DFT didn't calculate them. The nearest is in space group Imma, and is estimated to lie about 70 meV per atom higher.", "The relaxed crystal is itself among the listed phases, one built by analogy with a form of HfVSi."]}, "run_times": {"relaxation_and_ground_state": ["The learned potential PET-OMat, first guess at the structure, which DFT may not use (6 atoms): 9 s on 4 vCPUs (AMD EPYC).", "r²SCAN single point, 13 runs: from 4 s (6 atoms, 300 k-points, light settings) to 22 s (6 atoms, 968 k-points, spin-polarised) on 4 vCPUs (AMD EPYC), summing to 1.9 min.", "r²SCAN single point (12 atoms, 192 k-points, spin-polarised, light settings): 22 s on 16 vCPUs (AMD EPYC).", "r²SCAN relaxation, 7 runs (spin-polarised): from 10 s (6 atoms, 384 k-points, 4 steps) to 32 s (12 atoms, 245 k-points, 5 steps) on 16 vCPUs, summing to 2.0 min.", "r²SCAN single point with band energies (6 atoms, 968 k-points, bands at 205 k-points, spin-polarised): 17 s on 16 vCPUs (AMD EPYC).", "r²SCAN single point with density of states (6 atoms, 216 k-points, 1,728-point k-mesh for the density of states, spin-polarised): 20 s on 4 vCPUs (AMD EPYC).", "r²SCAN+SOC single point with density of states (6 atoms, 216 k-points, 1,728-point k-mesh for the density of states): 23 s on 16 vCPUs (AMD EPYC).", "Together these used 58 vCPU-minutes."]}}